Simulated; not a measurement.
{"formula": "AlNb0.9Ta0.1O4", "space_group": "C2/m", "property": "random alloy", "of": {"alloy": "AlNb1-xTaxO4", "x": 0.1}, "method": {"name": "r²SCAN on a special quasirandom cell of 120 atoms, at 0 K and without the entropy of mixing; the gap is HSE06's without spin–orbit coupling, self-consistent on one k-point, plus what a dense mesh adds in the end members, and with degenerate band edges averaged", "program": "The DFT code, and icet 4.0 for the arrangement"}, "notes": ["A point with no name holds a band edge of an end member, and in the alloy may lie on a valley's slope.", "In our tests two codes' mixing energies differed by up to 1.3 meV per atom, which here would be 0.09 eV in the interaction parameter.", "The cell holds only 2 Ta atoms, so it is a rough stand-in for a random alloy, above all for the bowing.", "The formation energy is relative to fcc Al, bcc Nb, bcc Ta and O₂ molecules.", "Our list of phases has no other structure of this formula, so none was compared.", "Coordinates of k are in the reciprocal axes of the conventional cell."], "structure": {"cell": {"a": 12.134, "b": 3.768, "c": 6.48, "beta": 107.76}, "sites": [["Al", "4i", 0.2019, 0, 0.3232], [{"Nb": 0.9, "Ta": 0.1}, "4i", 0.1048, 0, 0.7365], ["O", "4i", 0.0572, 0, 0.3626], ["O", "4i", 0.1409, 0, 0.0264], ["O", "4i", 0.263, 0, 0.6418], ["O", "4i", 0.3576, 0, 0.2965]], "relaxed_in": "r²SCAN", "starting_structure": "one between the relaxed AlNbO4 and AlTaO4, both begun in the structure of AlNbO4, which is a calculated one from the Materials Project"}, "values": {"band_gap_eV": 5.12, "band_gap_with_spin_orbit_eV": 5.12, "gap_type": "indirect", "valence_top_at": "near k = (0.99, 0.42, −0.49)", "conduction_bottom_at": "near k = (0.45, 0, 0.31)", "least_direct_gap_eV": 5.39, "gaps_to_the_conduction_edge_at_other_points_eV": {"zone-boundary point k = (0, 0, 0.5)": 5.14, "near k = (0.83, 0, −0.17)": 5.23, "near k = (0.03, 0.43, 0.48)": 5.46, "near k = (0.11, 0.42, −0.3)": 5.48}, "bowing_at_this_x_eV": 0.82, "end_members_gaps_in_this_structure_eV": {"AlNbO4": 5.12, "AlTaO4": 5.78}, "mixing_energy_meV_per_atom": 0.1, "interaction_parameter_eV_per_shared_site": 0.006, "formation_energy_eV_per_atom": -3.102, "density_g_per_cm3": 4.54, "volume_Å3_per_atom": 11.76, "volume_above_vegards_law_percent": 0.0}, "ground_state": {"method": "r²SCAN", "program": "dft", "energy_above_hull_meV_per_atom": 0}, "notes_on_the_results": {"notes": ["The structure is the supercell's average, in AlNbO4's symmetry, and the atoms lie up to 0.02 Å from its sites. A learned potential took the relaxation's first steps, and DFT finished it."], "on_the_method": {"known_error": "In our tests on 35 oxides of early transition metals to which it gave over 4 eV, HSE06's gap was always wider than the measured one, mostly an edge of absorption, by 1.0 eV on average."}}, "run_times": {"this_property": ["r²SCAN single point, 6 runs (12 atoms): from 6 s (72 k-points, spin-polarised) to 15 s (288 k-points) on 4 vCPUs (AMD EPYC), summing to 55 s.", "r²SCAN relaxation, 2 runs (12 atoms, 72 k-points, 6 steps): 5 to 11 s each on 4 vCPUs (AMD EPYC).", "r²SCAN relaxation (120 atoms, 2×2×2 k-mesh, 5 steps): 66 s on 16 vCPUs (AMD EPYC).", "r²SCAN single point with band energies, 3 runs: from 5 s (12 atoms, 72 k-points, bands at 142 k-points) to 44 s (120 atoms, 1 k-point, bands at 9 k-points) on 16 vCPUs (AMD EPYC), summing to 56 s.", "r²SCAN single point with band energies, 6 runs (12 atoms): from 5 s (72 k-points, bands at 15 k-points) to 10 s (72 k-points, bands at 53 k-points) on 4 vCPUs (AMD EPYC), summing to 39 s.", "The learned potential PET-MAD, first guess at the structure, which DFT may not use (12 atoms): 12 s on 4 vCPUs (AMD EPYC).", "The learned potential PET-MAD, relaxations of the shaken end members, with the choice of their supercell (120 atoms): 70 s on 4 vCPUs (AMD EPYC).", "HSE06 single point with band energies, 4 runs (12 atoms, bands at 6 k-points): from 12 s (36 k-points) to 23 s (10 k-points) on 16 vCPUs (AMD EPYC), summing to 63 s.", "icet and the learned potential PET-MAD, search for a special quasirandom structure, and its relaxation to start DFT from (120 atoms): 44 s on 4 vCPUs (AMD EPYC).", "r²SCAN+SOC single point with band energies, 2 runs (12 atoms, 10 k-points, bands at 6 k-points): 8 s each on 4 vCPUs (AMD EPYC).", "HSE06 single point with unfolded bands (120 atoms, 1 k-point, bands at 6 k-points): 33 min on 16 vCPUs (AMD EPYC).", "Together these used 10 vCPU-hours.", "Its runs, timed or not, include those on its pure end members."]}}